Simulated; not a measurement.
{"formula": "La2AgZn3In4", "space_group": "P-4m2", "property": "plasma frequency and Fermi velocity", "method": {"name": "r²SCAN", "program": "The DFT code and BoltzTraP2 26.3.1", "known_error": "In our tests on 28 metals, its plasma frequencies missed the measured ones by 13% in the median and were mostly too high, most of all in the magnets Fe and FeSn, at 1.7 and 2.6 times the measured."}, "notes": ["BoltzTraP2 interpolated the bands from 550 irreducible k-points. The sums over the Fermi surface are at 300 K, without spin–orbit coupling. The plasma frequency is Drude's, unscreened. All electrons are taken to have one mean free path λ, which isn't calculated. Correlations that make electrons heavier are left out."], "values": {"plasma_frequency_eV": 4.47, "rms_fermi_velocity_1e5_m_per_s": 7.16, "resistivity_times_mean_free_path_1e-16_ohm_m2": 18.1, "lowest_plasma_frequency_eV": 4.01, "highest_plasma_frequency_eV": 4.69, "resistivity_times_mean_free_path_along_best_axis_1e-16_ohm_m2": 16.4, "resistivity_times_mean_free_path_along_worst_axis_1e-16_ohm_m2": 23.1}, "structure": {"cell": {"a": 4.54, "c": 11.284}, "sites": [["La", "2g", 0, 0.5, 0.2477], ["Ag", "1a", 0, 0, 0], ["Zn", "1b", 0.5, 0.5, 0], ["Zn", "2g", 0, 0.5, 0.6387], ["In", "1c", 0.5, 0.5, 0.5], ["In", "1d", 0, 0, 0.5], ["In", "2g", 0, 0.5, 0.8675]], "relaxed_in": "r²SCAN", "starting_structure": "a calculated one from the Alexandria database"}, "ground_state": {"method": "r²SCAN", "program": "dft", "energy_above_hull_meV_per_atom": 29, "magnetic_order": "none"}, "notes_on_the_results": {"notes": ["The plasma frequency is 4.69 eV in the ab plane and 4.01 along c, with a root mean square of 4.47. On their own k-mesh, these sums have 0.35 states per eV and atom at the Fermi level.", "The resistivity times λ is 16.4 × 10⁻¹⁶ Ω m² in the ab plane and 23.1 along c, with a harmonic mean of 18.1."]}, "run_times": {"this_property": ["r²SCAN single point with band energies (10 atoms, 196 k-points, bands at 42 k-points): 25 s on 4 vCPUs (AMD EPYC).", "r²SCAN single point with band energies, 6 runs (10 atoms, 196 k-points): from 13 s (bands at 93 k-points) to 39 s (bands at 320 k-points) on 16 vCPUs (AMD EPYC), summing to 2.8 min.", "BoltzTraP2, band interpolation and Boltzmann transport, 4 runs (10 atoms, 5 bands): from 4 s (42 irreducible k-points) to 7 s (550 irreducible k-points) on 4 vCPUs (AMD EPYC), summing to 20 s.", "Together these used 48 vCPU-minutes."]}}